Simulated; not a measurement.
{"formula": "Li3TaO4", "space_group": "Pmn2_1", "property": "large polarons", "method": {"name": "r²SCAN, by Fröhlich's model and Feynman's solution of it, from the band masses, the Born charges and the vibrations at Γ", "program": "dft", "known_error": "In our tests on six simple semiconductors and halides, the electrons' coupling lay within 20% of the value that follows from measurements in five (listed by Devreese, arXiv:cond-mat/0004497) and was half of it in CuCl (whose measured phonon we took from memory), and holes, edges of d or f bands and compounds of Pb, Bi or Po weren't tested."}, "notes": ["Spin–orbit coupling is left out. Where an edge is made of the levels of Ta, other than s levels, it can change that carrier's mass severalfold, and the other values change with the mass.", "Masses are in electron masses, at the polar phonons' energy from each band edge, and α is the Fröhlich coupling. The model leaves out short-range forces, which can trap a carrier whatever its α.", "Here k is in the reciprocal vectors of the cell that is given.", "The remaining notes are on the crystal's structure and ground state.", "In a wide-gap oxide of Ti, V, Nb, Ta, Mo or W, the gap in r²SCAN is typically 0 to 15% below the measured edge of absorption, by our tests."], "caution": "Some of these results are doubtful; see the notes after them.", "values": {"electron_frohlich_coupling": 1.84, "electron_polaron_binding_meV": 162, "electron_polaron_mass_m_e": 1.0, "hole_frohlich_coupling": null, "hole_polaron_binding_meV": null, "hole_polaron_mass_m_e": null, "mean_longitudinal_polar_phonon_meV": 86}, "structure": {"cell": {"a": 6.51, "b": 5.605, "c": 4.895}, "sites": [["Li", "2a", 0, 0.187, 0], ["Li", "4b", 0.2456, 0.3397, 0.4984], ["Ta", "2a", 0, 0.8366, 0.5053], ["O", "2a", 0, 0.1542, 0.3977], ["O", "2a", 0, 0.8344, 0.8848], ["O", "4b", 0.2355, 0.6758, 0.3968]], "relaxed_in": "r²SCAN", "starting_structure": "a calculated one from the Alexandria database"}, "ground_state": {"method": "r²SCAN", "program": "dft", "energy_above_hull_meV_per_atom": 42, "magnetic_order": "none"}, "notes_on_the_results": {"notes": ["ε∞ is 2.98 and ε₀ is 6.13, and 1/ε∞ − 1/ε₀, as a mean over directions, is 0.172. The longitudinal polar modes that screen most lie between 65 and 106 meV.", "Electrons, at Γ: the conductivity mass is 0.71, and α uses ⟨√m⟩² = 0.71. Summed over the polar modes, α is 1.84, and with a mean phonon of 86 meV the length √(ħ/2mω) is 7.9 Å. The polaron is bound by 162 meV, and its mass is 1.0.", "Holes, at the zone-boundary point k = (0.5, 0, 0.5): the conductivity mass is 6.8, and α uses ⟨√m⟩² = 8.6, over 2 bands. Summed over the polar modes, α is 6.40, and with a mean phonon of 86 meV the length √(ħ/2mω) is 2.3 Å. The polaron is bound by 623 meV, and its mass is 160. With the band's anisotropy, the coupling is taken to add to the polaron's mass as α = 7.64 would in a round band. The bands' mixing, which is left out, would make the polaron heavier. By direction and band, the masses run from about 3.3 to 30 or more, so one mass stands for them only roughly. The polaron's binding and mass are unsure, since so strongly coupled a carrier may well trap itself and hop, which a large polaron's model doesn't describe. None of these numbers for the holes counts as a value, since in r²SCAN another valley at a point near k = (0, 0, 0.43), or a flat stretch of the band, lies within 0.05 eV of their edge, and the model leaves that out.", "The remaining notes are on the crystal's structure and ground state.", "The crystal lies 42 meV per atom above another structure of this formula, a measured one (COD 2202041) in space group C2/c."]}, "run_times": {"this_property": ["r²SCAN DFPT Γ-point phonons, permittivity and Born charges with their ground state (16 atoms, 48 k-points, further k-points of its own for the field's response): 25 s on 16 vCPUs (Intel Xeon).", "r²SCAN single point with band energies, 5 runs (16 atoms, 48 k-points): from 11 s (bands at 11 k-points) to 28 s (bands at 56 k-points) on 4 vCPUs (Intel Xeon), summing to 90 s.", "Together these used 13 vCPU-minutes."]}}